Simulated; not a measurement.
{"material": "amorphous SiO₂/largely crystalline HfO₂ with an oxide layer of 50% Al and 50% Ra", "family": "dipole layers between amorphous silica and largely crystalline hafnia", "design": {"dopant": "Ra", "codopant": "Al", "share": 50}, "added_cations_1e14_per_cm2": {"Al": 3.63, "Ra": 3.63}, "method": "Learned potentials made this structure. NEP89 quenched the two films, and PET-MAD relaxed them, and then, with every mass set to 25 u, melted the middle of the stack at 5000 K, held it at 3200 K for 4.5 ps, cooled it to 1400 K in 9 ps and then to 100 K, and relaxed it. r²SCAN at 500 eV (PAW, Γ point, dipole correction) then relaxed it for up to 12 steps, towards 0.12 eV/Å. Atoms tagged 0 stayed where the potentials put them, and those tagged 2 moved as one body. The undoped stacks' and crystalline oxides' values were calculated beforehand in the DFT code, with the same PAW files. A threshold shift is the vacuum step of a blank, which is the same stack with a layer of HfO₂, less this stack's.", "check_against_measurements": "This method missed its check: for six elements, differences between mean shifts were 0.32 V off, where 0.25 was allowed and predicting no change gives 0.44. That supports a large change's direction, and not its size. The other quantities are unchecked. Measured with Al alone, in other stacks: +40 mV for each 10¹⁴/cm² (Suarez-Segovia et al., IEEE Electron Device Letters), and +0.12 V for 0.56 nm of its oxide (Zheng et al., IEEE Transactions on Electron Devices, 2022). No measured shift was compared for Ra.", "limits": "There is no silicon channel, gate metal or fixed charge, and the layer was put at the interface by hand. The potentials have no explicit long-range electrostatics. PET-MAD's energies favour large dipoles more than r²SCAN's do, so it probably exaggerates differences between layers. The slab's free faces can set its gap. The melt's height is fixed by an assumed volume for each oxide, which the added thickness mostly repeats.", "note": "This is one small glass. Its step scatters from glass to glass by 0.6 to 1.2 V, depending on the layer, so only the mean of many is a prediction. A state's shares are as the DFT code divides it among the atoms, and another division would give other shares.", "zero_of_the_shifts": "The blank only adds HfO₂ to HfO₂, which should shift nothing, yet its vacuum step lies 0.26 ± 0.05 V from that of the stack with no layer, for an unknown cause. So the zero of these shifts is unsure by about that much, and those from the blank were mostly more negative than the measured ones.", "threshold_shift_of_all_cells_V": {"mean": -0.494, "standard_error": 0.077, "cells": 127, "mean_from_the_stack_with_no_layer": -0.227}, "r2SCAN": {"vacuum_step_hafnia_less_silica_eV": -0.19, "slab_gap_eV": 4.171, "highest_filled_state_shares": {"O": 0.95, "Si": 0.0, "Hf": 0.05, "Ra": 0.0, "Al": 0.0}, "lowest_empty_state_shares": {"O": 0.68, "Si": 0.17, "Hf": 0.01, "Ra": 0.09, "Al": 0.05}, "threshold_shift_V": -1.106, "largest_force_left_eV_per_angstrom": 0.402, "dopants": {"Al": {"effective_coordination_number": 3.75, "oxygen_bond_angstrom": 1.758, "share_of_its_oxygens_on_Si": 0.5, "share_of_its_oxygens_on_Hf": 0.36}, "Ra": {"effective_coordination_number": 5.52, "oxygen_bond_angstrom": 2.794, "share_of_its_oxygens_on_Si": 0.47, "share_of_its_oxygens_on_Hf": 0.63}}, "Si_O_Si_bridges": 42, "oxygens_on_one_Si": 12, "O_O_bonds": 0}, "structure_from_the_learned_potentials": {"cell_angstrom": [10.5, 10.5, 29.0], "elements": "O O Si O O O O Si O O O Si O O O Si O Si Si O O O O O O O Si O Si Si O O O Si O O Si O Si O Si O O O O Si O O Si O Si O O O O Si O O Si O O Si Si O O Si Si O Si Si O O O O Hf O O O O O O O O O Hf Hf O Hf Hf O O Hf O Hf O O O Hf O Hf Hf O O O O O O Hf Hf O O O Hf Hf O O Hf O Hf O O Hf O O O Hf O O O O Hf Hf O Hf O O O Hf O O O O Hf Hf Ra Ra Al Al O O Ra O O O Al O O O Ra O O Al", "tags": "100010011000011001001011001001101010111110011001111100111000010011110011221211122212221211122112112121212221221112121211222212211112221121112121111111111111111111", "positions_angstrom": [[6.4, 9.007, 9.766], [10.329, 9.98, 5.338], [3.38, 1.358, 6.041], [6.757, 5.049, 8.234], [0.644, 9.996, 9.953], [6.169, 8.656, 5.537], [4.841, 9.188, 7.72], [2.91, 2.169, 11.865], [5.0, 7.198, 11.963], [3.032, 5.545, 5.112], [8.821, 7.913, 5.414], [7.364, 7.682, 6.081], [7.902, 3.769, 6.266], [8.14, 6.936, 9.972], [2.882, 2.442, 10.222], [0.332, 0.782, 6.156], [10.494, 8.426, 7.446], [3.995, 2.151, 9.08], [10.331, 9.633, 8.535], [9.469, 2.91, 8.262], [9.244, 4.464, 10.436], [4.723, 3.605, 8.862], [4.618, 6.122, 9.593], [4.882, 0.729, 9.667], [10.488, 4.592, 6.558], [1.016, 7.548, 5.147], [10.197, 3.457, 9.58], [3.54, 8.05, 5.775], [9.413, 3.357, 6.701], [5.623, 8.522, 12.661], [2.439, 3.311, 12.971], [0.295, 0.471, 7.759], [0.071, 2.167, 10.498], [10.304, 8.426, 5.816], [5.418, 8.583, 14.241], [1.853, 0.997, 5.72], [0.432, 0.658, 11.093], [5.048, 9.816, 11.976], [2.418, 3.3, 14.692], [4.66, 9.656, 18.219], [4.918, 1.975, 16.262], [9.912, 2.078, 5.834], [6.963, 6.157, 5.777], [6.603, 4.785, 10.687], [0.888, 4.469, 9.043], [3.625, 4.202, 5.879], [1.872, 6.428, 7.278], [1.821, 0.924, 11.971], [7.718, 8.283, 9.175], [3.801, 8.595, 9.978], [5.613, 4.879, 9.378], [9.869, 0.139, 12.218], [3.558, 1.579, 7.648], [3.666, 2.724, 5.189], [2.508, 6.618, 11.242], [4.931, 9.502, 9.286], [2.191, 4.875, 15.123], [4.324, 0.111, 5.574], [2.386, 6.914, 5.794], [5.187, 4.408, 6.246], [7.48, 7.823, 7.68], [8.198, 7.247, 13.258], [4.714, 9.126, 6.118], [2.556, 3.998, 7.102], [7.484, 6.628, 14.566], [8.055, 5.517, 10.76], [3.892, 7.111, 10.711], [1.241, 2.308, 15.126], [6.7, 4.818, 6.623], [1.29, 4.928, 7.514], [8.435, 5.963, 12.275], [8.848, 9.434, 9.164], [6.435, 5.76, 23.823], [1.185, 8.514, 22.063], [2.88, 3.313, 18.647], [1.176, 5.786, 21.871], [1.15, 2.194, 18.471], [9.996, 10.291, 20.112], [1.637, 4.871, 17.908], [4.689, 8.516, 22.051], [4.687, 0.541, 21.866], [6.435, 0.51, 23.819], [8.147, 9.835, 18.424], [2.932, 5.761, 23.817], [9.937, 9.634, 22.36], [8.183, 1.797, 23.456], [2.846, 4.601, 20.232], [8.184, 7.046, 23.453], [1.395, 0.664, 19.736], [3.076, 1.889, 20.086], [2.972, 7.084, 19.774], [4.685, 1.799, 23.45], [4.683, 3.264, 22.06], [4.614, 0.585, 19.694], [6.488, 4.621, 20.229], [9.934, 8.199, 23.888], [7.831, 10.324, 14.334], [7.993, 0.741, 19.784], [6.432, 8.201, 23.875], [4.768, 5.948, 19.72], [4.684, 7.051, 23.444], [6.188, 1.85, 19.745], [6.432, 2.951, 23.884], [6.874, 8.568, 16.416], [1.18, 3.262, 22.06], [9.932, 5.757, 23.823], [8.191, 8.511, 22.062], [2.98, 8.354, 18.227], [9.93, 4.381, 22.353], [9.931, 2.949, 23.88], [6.528, 7.131, 19.894], [9.973, 4.734, 20.127], [8.286, 5.989, 19.716], [2.931, 4.382, 22.353], [9.939, 7.331, 20.085], [2.938, 8.2, 23.874], [6.447, 8.567, 18.446], [9.938, 0.508, 23.832], [8.766, 7.418, 16.041], [2.712, 7.427, 16.375], [2.932, 2.95, 23.88], [2.938, 9.633, 22.349], [8.19, 0.535, 21.875], [4.686, 5.786, 21.867], [0.969, 7.266, 18.132], [1.183, 1.797, 23.452], [2.939, 0.509, 23.817], [6.211, 2.923, 16.545], [4.454, 1.961, 12.178], [6.35, 9.866, 20.202], [6.617, 3.424, 18.487], [6.435, 4.382, 22.354], [8.181, 3.258, 22.06], [1.182, 7.048, 23.452], [8.39, 2.278, 18.644], [10.288, 6.073, 15.959], [8.182, 5.785, 21.871], [1.105, 5.976, 19.762], [4.144, 1.841, 17.734], [4.852, 7.168, 18.03], [1.18, 0.539, 21.871], [9.888, 8.936, 16.494], [6.441, 9.634, 22.349], [9.996, 8.763, 18.58], [0.848, 5.784, 12.83], [9.899, 3.437, 16.901], [8.155, 10.431, 12.647], [5.579, 0.865, 11.497], [8.433, 7.34, 18.054], [2.949, 9.828, 20.199], [4.95, 6.071, 15.629], [9.58, 7.85, 13.808], [3.883, 2.838, 15.278], [1.359, 9.798, 18.213], [1.438, 6.181, 16.634], [7.257, 0.963, 11.628], [7.883, 4.883, 18.031], [4.678, 4.438, 18.328], [0.687, 10.218, 14.758], [5.324, 0.565, 15.653], [7.344, 8.453, 12.446], [6.395, 9.774, 15.204]]}, "structure_after_r2SCAN": {"cell_angstrom": [10.5, 10.5, 29.0], "elements": "O O Si O O O O Si O O O Si O O O Si O Si Si O O O O O O O Si O Si Si O O O Si O O Si O Si O Si O O O O Si O O Si O Si O O O O Si O O Si O O Si Si O O Si Si O Si Si O O O O Hf O O O O O O O O O Hf Hf O Hf Hf O O Hf O Hf O O O Hf O Hf Hf O O O O O O Hf Hf O O O Hf Hf O O Hf O Hf O O Hf O O O Hf O O O O Hf Hf O Hf O O O Hf O O O O Hf Hf Ra Ra Al Al O O Ra O O O Al O O O Ra O O Al", "tags": "100010011000011001001011001001101010111110011001111100111000010011110011221211122212221211122112112121212221221112121211222212211112221121112121111111111111111111", "positions_angstrom": [[6.394, 8.961, 9.747], [10.329, 9.98, 5.338], [3.38, 1.358, 6.041], [6.757, 5.049, 8.234], [0.67, 9.992, 9.936], [6.169, 8.656, 5.537], [4.841, 9.188, 7.72], [2.938, 2.174, 11.833], [4.504, 7.178, 12.017], [3.032, 5.545, 5.112], [8.821, 7.913, 5.414], [7.364, 7.682, 6.081], [7.902, 3.769, 6.266], [8.148, 6.879, 9.974], [2.906, 2.454, 10.197], [0.332, 0.782, 6.156], [10.494, 8.426, 7.446], [4.019, 2.141, 9.076], [10.331, 9.633, 8.535], [9.469, 2.91, 8.262], [9.239, 4.414, 10.408], [4.723, 3.605, 8.862], [4.6, 6.135, 9.558], [4.882, 0.71, 9.649], [10.488, 4.592, 6.558], [1.016, 7.548, 5.147], [10.222, 3.452, 9.565], [3.54, 8.05, 5.775], [9.413, 3.357, 6.701], [5.438, 8.38, 12.636], [2.484, 3.373, 12.867], [0.295, 0.471, 7.759], [0.175, 2.178, 10.442], [10.304, 8.426, 5.816], [5.2, 8.561, 14.216], [1.853, 0.997, 5.72], [0.507, 0.679, 11.068], [5.094, 9.752, 11.889], [2.607, 3.4, 14.576], [4.889, 9.696, 18.04], [5.034, 2.03, 16.073], [9.912, 2.078, 5.834], [6.963, 6.157, 5.777], [6.574, 4.775, 10.681], [0.896, 4.458, 9.019], [3.625, 4.202, 5.879], [1.872, 6.428, 7.278], [1.9, 0.901, 11.932], [7.725, 8.237, 9.195], [3.726, 8.605, 9.902], [5.597, 4.894, 9.375], [9.9, 0.282, 12.154], [3.558, 1.579, 7.648], [3.666, 2.724, 5.189], [2.208, 6.585, 10.835], [4.926, 9.477, 9.299], [2.338, 4.964, 14.987], [4.324, 0.111, 5.574], [2.386, 6.914, 5.794], [5.187, 4.408, 6.246], [7.48, 7.823, 7.68], [8.05, 7.054, 13.25], [4.714, 9.126, 6.118], [2.556, 3.998, 7.102], [7.529, 6.452, 14.652], [8.055, 5.455, 10.77], [3.671, 7.09, 10.58], [1.579, 2.319, 15.117], [6.7, 4.818, 6.623], [1.29, 4.928, 7.514], [8.445, 5.766, 12.304], [8.86, 9.391, 9.176], [6.683, 5.794, 23.661], [1.433, 8.548, 21.9], [3.065, 3.334, 18.494], [1.424, 5.82, 21.709], [1.337, 2.232, 18.373], [10.24, 10.3, 19.929], [1.863, 4.913, 17.748], [4.937, 8.55, 21.888], [4.935, 0.575, 21.703], [6.683, 0.544, 23.656], [8.382, 9.878, 18.242], [3.18, 5.795, 23.655], [10.185, 9.668, 22.198], [8.431, 1.831, 23.293], [3.081, 4.608, 20.079], [8.432, 7.08, 23.29], [1.626, 0.691, 19.577], [3.317, 1.899, 19.925], [3.213, 7.069, 19.683], [4.933, 1.833, 23.287], [4.931, 3.298, 21.898], [4.84, 0.597, 19.536], [6.721, 4.625, 20.067], [10.182, 8.233, 23.725], [7.577, 10.358, 14.051], [8.229, 0.76, 19.612], [6.68, 8.235, 23.712], [5.021, 5.935, 19.565], [4.932, 7.085, 23.282], [6.398, 1.854, 19.535], [6.68, 2.985, 23.722], [7.027, 8.677, 16.231], [1.428, 3.296, 21.897], [10.18, 5.791, 23.661], [8.439, 8.545, 21.9], [3.252, 8.334, 18.16], [10.178, 4.415, 22.19], [10.179, 2.983, 23.718], [6.782, 7.142, 19.714], [10.213, 4.758, 19.977], [8.528, 6.02, 19.528], [3.179, 4.416, 22.19], [10.152, 7.358, 19.896], [3.186, 8.234, 23.712], [6.697, 8.59, 18.259], [10.186, 0.542, 23.669], [9.008, 7.548, 15.799], [2.892, 7.527, 16.239], [3.18, 2.984, 23.717], [3.186, 9.667, 22.186], [8.438, 0.569, 21.712], [4.934, 5.82, 21.705], [1.233, 7.309, 18.016], [1.431, 1.831, 23.289], [3.187, 0.543, 23.654], [6.411, 2.805, 16.403], [4.467, 1.912, 12.168], [6.59, 9.879, 20.03], [6.869, 3.434, 18.308], [6.683, 4.416, 22.192], [8.429, 3.291, 21.898], [1.43, 7.082, 23.289], [8.616, 2.299, 18.497], [10.508, 6.177, 15.787], [8.43, 5.819, 21.708], [1.33, 5.986, 19.608], [4.214, 1.872, 17.5], [5.055, 7.197, 17.921], [1.428, 0.573, 21.708], [10.208, 9.019, 16.295], [6.689, 9.668, 22.187], [10.233, 8.797, 18.368], [0.805, 5.877, 12.795], [10.118, 3.42, 16.7], [8.253, 10.867, 12.599], [5.591, 0.824, 11.485], [8.653, 7.401, 17.848], [3.191, 9.82, 20.041], [5.094, 5.948, 15.561], [9.408, 7.819, 13.675], [4.138, 3.035, 15.085], [1.653, 9.855, 18.024], [1.646, 6.231, 16.481], [7.256, 1.134, 11.468], [8.116, 4.903, 17.873], [4.908, 4.44, 18.164], [1.947, 10.147, 15.277], [5.171, 0.573, 15.42], [7.004, 7.938, 12.384], [6.284, 9.753, 15.043]]}, "run_times": ["melt and quench of 2 cells with the learned potential PET-MAD, 64 runs (162 atoms): 1,942 to 4,843 s each on 4 vCPUs (AMD EPYC, Intel Xeon).", "r²SCAN relaxation, 128 runs (162 atoms): 213 to 3,487 s each on 16 vCPUs (AMD EPYC, Intel Xeon).", "HSE06 single point, 4 runs (162 atoms): 489 to 642 s each on 16 vCPUs (AMD EPYC)."]}